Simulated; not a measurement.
{"formula": "Mo5Si3", "space_group": "I4/mcm", "property": "dilute substitutional solute", "of": {"solute": "W"}, "method": {"name": "r²SCAN supercell, relaxed in a fixed cell and corrected for its strain", "program": "dft", "known_error": "In pure non-magnetic metals, plain r²SCAN missed 22 measured heats of solution by 0.13 eV on average and up to 0.5, 32 changes of volume by 0.6 Å³ and up to 3.8, with transition metals' the worst, and 18 bindings with a vacancy by 0.07 eV and up to 0.2, and all three heats at saturation were 0.3 to 0.7 eV too high; no compound was checked."}, "notes": ["One atom of W took the place of one of Mo or Si in a supercell of 48 atoms that repeats every 9.6 Å, and the atoms were relaxed in the fixed cell. Each of four unlike sites was calculated.", "No site between the atoms was calculated. Each relaxation kept its starting symmetry, so a lower form with less would have been missed. Zero-point motion and the entropy of vibrations are left out.", "An element's sites are numbered in the order in which the structure lists them."], "structure": {"cell": {"a": 9.64, "c": 4.895}, "sites": [["Mo", "4b", 0, 0.5, 0.25], ["Mo", "16k", 0.0768, 0.2239, 0], ["Si", "4a", 0, 0, 0.25], ["Si", "8h", 0.1672, 0.6672, 0]], "relaxed_in": "r²SCAN", "starting_structure": "a measured one from the Crystallography Open Database"}, "values": {"replaces": "Mo", "site": ["Mo", "4b", 0, 0.5, 0.25], "heat_of_solution_from_its_element_eV": 0.03, "chemical_potential_of_the_replaced_atom_for_that_heat_from_its_element_eV": -0.31, "heat_of_solution_at_saturation_eV": 0.03, "change_of_volume_Å3_per_solute_atom": 0.4}, "ground_state": {"method": "r²SCAN", "program": "dft", "energy_above_hull_meV_per_atom": 0, "magnetic_order": "none"}, "notes_on_the_results": {"notes": ["Its heat of solution on Mo1 is 0.03 eV, counted from bcc W (space group Im-3m). That is for the growth of the host that favours the solute most, with a chemical potential, counted from the element at 0 K, of −0.31 eV for Mo, in equilibrium with solid MoSi₂ from the Materials Project. It would be 0.06 eV on Mo2, 1.46 eV on Si2 and 2.37 eV on Si1, in the growth that favours each. So those differences aren't site preferences. In a growth in which the host is poorest in Mo, the W prefers the site of Mo1 to that of Si2 by 1.63 eV. In a growth in which the host is poorest in Si, the W prefers the site of Mo1 to that of Si2 by 1.31 eV. None of the compounds of W that were calculated would form first in that growth, so the heat at saturation is the same. With little or no cost even then, it may dissolve far beyond the dilute limit, or form a compound that isn't listed.", "Relaxing moves the nearest atoms: 2 Mo by 0.01 Å outwards on average; 4 Si by under 0.01 Å on average. By the cell's stress and the host's bulk modulus, each atom of W would swell the crystal by 0.4 Å³, or 3% of a mean atom's volume. The W has next to no moment."]}, "run_times": {"this_property": ["Choice of a supercell: 2 s on 16 vCPUs (AMD EPYC).", "r²SCAN single point, 11 runs: from 33 s (48 atoms, 3×3×3 k-mesh, spin-polarised) to 2.4 min (48 atoms, 200 k-points) on 16 vCPUs (AMD EPYC), summing to 12 min.", "r²SCAN relaxation in a fixed cell, 8 runs (48 atoms, 3×3×3 k-mesh): from 22 s (4 steps) to 64 s (6 steps) on 16 vCPUs (AMD EPYC), summing to 4.6 min.", "Together these used 4.4 vCPU-hours.", "Its runs, timed or not, include those on the perfect crystal, but not any shared ones behind its elements' energies and its competing phases."]}}